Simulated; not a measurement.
{"formula": "BiTeI", "space_group": "P3m1", "property": "an insulator's optical gap, which is its quasiparticle gap less the exciton's binding", "method": {"name": "G₀W₀ with the Wannier–Mott model, starting from the crystal as relaxed in r²SCAN+rVV10", "program": "dft", "as_run": ["Optical gap by G₀W₀, with the Wannier–Mott model in place of the Bethe–Salpeter equation, in the DFT code, from r²SCAN's states on its structure from r²SCAN+rVV10. Spin–orbit coupling, phonons and the ions' screening are left out."], "by_quantity": ["optical gap: G₀W₀ and the Wannier–Mott model, for the lowest exciton, which may be dark or indirect; with the binding by the Wannier–Mott model"], "in_general": "The lowest singlet exciton's binding energy is taken off G₀W₀'s gap from r²SCAN, which copper can make 1 eV too low. Spin–orbit coupling, phonons and the ions' screening are left out. The result missed 45 measured optical gaps above 3 eV by 0.4 eV on average, against HSE06's 0.8. It was 0.3 eV too high in d⁰ and f⁰ oxides under 5 eV, probably partly because our basis is incomplete, and averaged 0.3 too low above 5 eV. The DFT code calculates the quasiparticle levels and solves the equation. Our own scripts extrapolate both in k-points and basis, subtract the binding from the gap, and solve the Wannier–Mott model for an exciton that is too wide.", "caveats": ["No parameter was fitted to measurement, but r²SCAN is G₀W₀'s usual start here because it came nearest to measured gaps in tests, which may have included this crystal.", "It is sometimes given in P3, a subgroup of this structure's P3m1."]}, "notes": ["Optical gap by G₀W₀, with the Wannier–Mott model in place of the Bethe–Salpeter equation, in the DFT code, from r²SCAN's states on its structure from r²SCAN+rVV10. Spin–orbit coupling, phonons and the ions' screening are left out."], "caution": "Some of these results are doubtful; see the notes after them.", "values": {"optical_gap_by_G₀W₀_and_the_Wannier–Mott_model_in_eV": "1.79 (with the binding by the Wannier–Mott model)", "energy_of_the_lowest_direct_exciton_by_G₀W₀_and_the_Wannier–Mott_model_in_eV": 1.83, "excess_of_the_least_direct_gap_over_the_band_gap_by_G₀W₀_before_the_exciton_in_eV": 0.04, "binding_energy_of_the_exciton_that_the_optical_gap_counts_in_eV": "0.06 (by the Wannier–Mott model)", "band_gap_by_G₀W₀_before_the_exciton_in_eV": 1.85, "is_found_to_have_a_dark_or_weak_lowest_exciton_with_no_bright_line_within_0.4_eV_(counted_as_no_if_its_brightness_isn't_calculated)": false}, "structure": {"cell": {"a": 4.357, "c": 7.012}, "sites": [["Bi", "1a", 0, 0, 0], ["Te", "1b", "1/3", "2/3", 0.2426], ["I", "1c", "2/3", "1/3", 0.7005]], "relaxed_in": "r²SCAN+rVV10", "starting_structure": "a calculated one from the Materials Project"}, "notes_on_the_results": {"notes": ["Band gap by G₀W₀: 1.85 eV, indirect, from a point near k = (0.04, 0.02, 0.48) to A. At their nearest, the two edges' k-points lie 0.10 Å⁻¹ apart. The least direct gap is 1.89 eV, at A. Here k is in the reciprocal axes of the conventional cell.", "The exciton is too wide for the equation's k-meshes, so its binding there isn't settled. The Wannier–Mott model stands in, with r²SCAN's masses and an electronic permittivity of 10.47 by perturbation theory. It gives a binding energy of 0.06 eV. The model is solved variationally, with a hydrogen-like orbit that has its own radius along each axis, since a mean over directions would bind this exciton too weakly. The exciton's brightness isn't calculated.", "Optical gap: 1.79 eV, with a numerical error of about 0.06 eV. The binding energy is taken off the band gap, which lies a little under the least direct one.", "Spin–orbit coupling narrows r²SCAN's gap by 1.14 eV, which isn't included."], "on_the_method": {"caveats": ["The exciton is too wide for the equation's k-meshes, so its binding there isn't settled. The Wannier–Mott model stands in, with r²SCAN's masses and an electronic permittivity of 10.47 by perturbation theory. It gives a binding energy of 0.06 eV."], "uncertainty_of_the_calculation": {"optical gap": "0.06 eV"}}}, "run_times": {"this_calculation": ["G₀W₀@r²SCAN quasiparticle energies with their ground state, 5 runs (3 atoms): from 27 s (2×2×2 k-mesh, 286 bands, 100 eV screening cutoff) to 8.0 min (72 k-points, 286 bands, 100 eV screening cutoff) on 4 vCPUs (Intel Xeon), summing to 19 min.", "G₀W₀@r²SCAN quasiparticle energies with their ground state (3 atoms, 144 k-points, 286 bands, 100 eV screening cutoff): 7.2 min on 16 vCPUs (Intel Xeon).", "r²SCAN+rVV10 single point with band energies (3 atoms, 108 k-points, bands at 26 k-points): 18 s on 4 vCPUs (Intel Xeon).", "r²SCAN single point, 2 runs (3 atoms): 6 s (108 k-points) and 10 s (450 k-points) on 4 vCPUs (Intel Xeon).", "r²SCAN single point with band energies, 11 runs (3 atoms): from 6 s (108 k-points, bands at 3 k-points) to 17 s (450 k-points, bands at 53 k-points) on 4 vCPUs (Intel Xeon), summing to 2.0 min.", "r²SCAN DFPT permittivity and Born charges with their ground state (3 atoms, 240 k-points, 288-point k-mesh for the field's response in a reduced basis, 2,464-point k-mesh for the sum of the electric susceptibility): 4.2 min on 4 vCPUs (Intel Xeon).", "BSE@r²SCAN singlet and triplet excitons with their ground state and RPA screening, 4 runs (3 atoms, 3 valence and 3 conduction bands, 93 empty bands in the screening, 50 eV screening cutoff): from 10 s (72 k-points) to 3.1 min (600 k-points) on 16 vCPUs, summing to 5.5 min.", "r²SCAN+SOC single point with band energies (3 atoms, 108 k-points, with a search for the band edges over many further k-points): 1.8 min on 16 vCPUs (Intel Xeon).", "r²SCAN+SOC single point with band energies (3 atoms, 108 k-points, bands at 8 k-points): 44 s on 4 vCPUs (Intel Xeon).", "Together these used 5.7 vCPU-hours."]}}